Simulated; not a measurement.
{"formula": "Cs3Rb2NaAs2", "space_group": "P3m1", "property": "Bader charges", "method": {"name": "r²SCAN+rVV10, with Bader's analysis of the density", "program": "our DFT code", "known_error": "In our tests on over 100 crystals, our DFT code's and VASP's mean charges of an element differed by 0.01 e in the median, and by about 0.3 e at most, in perchlorates, where our DFT code's match a calculation with all the electrons."}, "notes": ["Sites are numbered by element in the order of the structure's list, and are given only where an element's atoms differ by 0.05 e or more.", "A Bader charge is not an oxidation state: in a salt it's usually smaller, and in an alloy it also counts how the atoms share the space.", "Our own script averages the atoms' charges, and gives any maximum of the density on a bond between two like atoms of a non-metal or metalloid to those atoms."], "caution": "The crystal's structure or ground state is in some doubt; see the notes after the results.", "values": {"mean_charges_e": {"Cs": 0.6, "Rb": 0.67, "Na": 0.74, "As": -1.94}, "charges_of_unlike_sites_e": {"Cs1": 0.56, "Cs2": 0.63, "Cs3": 0.62}, "mean_basin_volumes_Å3": {"Cs": 43.3, "Rb": 34.1, "Na": 15.9, "As": 61.5}}, "structure": {"cell": {"a": 6.05, "c": 10.755}, "sites": [["Cs", "1a", 0, 0, 0], ["Cs", "1a", 0, 0, 0.3381], ["Cs", "1b", "1/3", "2/3", 0.5187], ["Rb", "1c", "2/3", "1/3", 0.1492], ["Rb", "1c", "2/3", "1/3", 0.7028], ["Na", "1b", "1/3", "2/3", 0.8734], ["As", "1a", 0, 0, 0.6762], ["As", "1b", "1/3", "2/3", 0.1512]], "relaxed_in": "r²SCAN+rVV10", "starting_structure": "a calculated one from the Open Quantum Materials Database"}, "ground_state": {"method": "r²SCAN+rVV10", "program": "our DFT code", "energy_above_hull_meV_per_atom": 63, "magnetic_order": "none"}, "notes_on_the_results": {"notes": ["The remaining notes are on the crystal's structure and ground state.", "In r²SCAN+rVV10, a gap as narrow as this crystal's is often half the real one, or less."]}, "run_times": {"this_property": ["Our DFT code, r²SCAN+rVV10 single point with Bader charges (8 atoms, 144 k-points): 48 s on 4 vCPUs (Intel Xeon)."]}}